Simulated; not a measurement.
{"subject": "Diffusion of one Cu adatom on fcc Co(100)", "series": ["Adatoms on fcc Co(100), in which the adatom changes", "Cu adatoms on metals' fcc (100) faces, in which the substrate's metal changes"], "substrate": "The cell has Co₈₀ and one adatom, in 10.06 × 10.06 Å at 90°, and is 22.8 Å high. It was cut from the fcc crystal (a = 3.557 Å in RPBE), with close-packed rows along x, and its lowest 32 atoms are held. In RPBE the slab's moments of over 0.3 μB are all parallel. The clean slab was relaxed in each semilocal method, also from one random shake, which found nothing lower by over 0.02 eV. No other reconstruction was tried, whatever the real face does.", "method": {"RPBE": "Plane-wave PAW in the DFT code, with a cutoff of 420 eV (the middle of a smooth one), 3 × 3 k-points centred on Γ, Gaussian smearing of 0.15 eV extrapolated to zero, and a dipole correction. Spin is collinear, with a free moment. Each site and saddle is converged to 0.03 eV/Å on DFT's own forces, and each saddle's DFT curvature along its path is negative or nearly zero, unless a doubt says otherwise. Forces had an SCF tolerance of 1e-6 eV an atom, which is looser than the default. Each energy had the default, and the program's search for lower electronic states. In a magnetic slab that search keeps the order of the slab's moments.", "r²SCAN+rVV10": "Converged in the same way at its own lattice constant (-1.5%), with a cutoff of 510 eV. Its points began at RPBE's, and it had no search of its own for other sites or paths.", "search": "The learned potential PET-OMat-S v1.0.0, corrected to this case's 13 RPBE points, proposed the structures. From 5 unlike places it found 1 site and traced 1 path between sites, and 2 exchanges with one surface atom, of which DFT followed the lowest if it came within about 0.6 eV of the hops. Every energy here is DFT's, but which sites a saddle joins, and the stability of each point in other directions, rest on that corrected potential. An exchange that DFT didn't follow can still end far below the adatom's lowest site.", "left_out": "The energies have no zero-point or thermal part, and no spin–orbit coupling. The cell is neutral, and the surface has no defects but those named."}, "known_errors": ["Against 87 measured barriers on flat faces, mostly of metals, r²SCAN+rVV10's median error is 26% (0.08 eV), more often too high than too low, which misses our mark of 20%. Between cases that share an adatom or a substrate and differ by over 0.1 eV, it has the right order in 169 of 186 pairs, with a mean error of 47% of the mean difference. The measurements have errors too, and those of different laboratories sometimes differ severalfold. On the 67 that all three have, the median errors are 25% in r²SCAN+rVV10, 26% in PBEsol and 19% in RPBE.", "Against 26 measured adsorption energies of metal atoms, nearly all on metals, r²SCAN+rVV10's median error is 26% (0.53 eV; always guessing the measured median gives 15%), and it binds too strongly in 21. That misses our mark of 10%.", "A harder search from other starts, begun on another potential, was made for 24 random cases of this sort. It changed none of 31 barriers by over 0.03 eV, and 2 more had a value in only one of the searches. Rearranged structures are only met by chance, and it met one over 0.1 eV below the usual search's lowest in 1 of those cases. In one its lowest site was 1.6 eV (20%) higher.", "In 15 random cases on flat metals, two more layers with a finer k-mesh and more vacuum changed barriers by a mean of 0.01 eV (2% of their mean size) and at most 0.03 eV, and adsorption energies by a mean of 0.04 eV (1% or less of their mean size) and at most 0.14 eV. In 1 case the larger cell gave no barrier. In one more the two cells' lowest sites were unlike structures, 2.8 eV apart.", "In 11 random cases on flat metals, a wider cell changed barriers by a mean of 0.01 eV (3% of their mean size) and at most 0.07 eV, and adsorption energies by a mean of 0.04 eV (1% of their mean size) and at most 0.11 eV. In one more the two cells' lowest sites were unlike structures, 1.1 eV apart."], "meanings": "An adsorption energy is from the clean slab and the free atom, and is negative where the atom binds. A barrier for hopping is the highest saddle on the lowest route that was found from the adatom's lowest site to a copy of it, less that site's energy. A structure counts as rearranged, and not as a site, if an atom of the slab has left its place, or if the adatom lies over 2 Å below where it would touch the slab from above (by covalent radii).", "energies_eV": {"barrier for hopping, in the easiest direction": {"RPBE": 0.389, "r²SCAN+rVV10": 0.443}, "adsorption energy": {"RPBE": -2.673, "r²SCAN+rVV10": -3.336}}, "rates_per_second": {"about": "At 25, 100, 250 and 400 °C, for crossing one copy of that saddle from the site that its barrier counts from, by transition-state theory with no tunnelling or recrossing. Every method takes RPBE's prefactors, which treat the adatom alone, on a held slab, as a quantum harmonic oscillator. The prefactors haven't been checked against measurements, and an error of 0.1 eV in a barrier changes a rate 49-fold at 25 °C and 5.6-fold at 400 °C.", "hopping, in the easiest direction": {"prefactor": "2.8e12, 2.8e12, 2.8e12, 2.8e12 (from vibrations of 2.9, 2.9 and 4.7 THz at the site, and 2.7 and 5.2 THz across the saddle)", "RPBE": "7.4e5, 1.5e7, 4.9e8, 3.4e9", "r²SCAN+rVV10": "9.0e4, 2.9e6, 1.5e8, 1.3e9"}}, "routes_in_RPBE": {"barrier for hopping, in the easiest direction": "Routes of this height span the whole plane. On the corrected potential one of them has 1 move, of 2.5 Å, and advances by (0.0, -2.5) Å."}, "sites_and_saddles_in_RPBE": {"lowest site": {"place": "a fourfold hollow", "nearest_neighbours_A": "4 Co at 2.49", "height_over_the_clean_slab's_outermost_atom_A": 1.74, "most_displaced_atom_of_the_slab": "Co, by 0.02 Å", "adatom's_Bader_charge_e": -0.08, "adatom's_Hirshfeld_moment_muB_along_the_top_layer's": 0.06, "change_in_the_work_function_eV": -0.14, "atoms_around_the_adatom_A": "Cu 0.00 0.00 0.00; Co 1.27 -1.27 -1.73; Co 1.27 1.27 -1.73; Co -1.27 -1.27 -1.72; Co -1.27 1.27 -1.72; Co 0.00 0.00 -3.45"}, "saddle of the hop": {"energy_over_the_lowest_site_eV": 0.389, "place": "a bridge", "nearest_neighbours_A": "2 Co at 2.37", "height_over_the_clean_slab's_outermost_atom_A": 1.95, "most_displaced_atom_of_the_slab": "Co, by 0.05 Å", "adatom's_Bader_charge_e": -0.04, "adatom's_Hirshfeld_moment_muB_along_the_top_layer's": 0.06, "change_in_the_work_function_eV": -0.23, "adatom's_rough_share_of_the_motion_along_the_path": 0.97, "atoms_around_the_adatom_A": "Cu 0.00 0.00 0.00; Co -1.27 0.00 -2.00; Co 1.27 0.00 -2.00; Co -1.25 2.49 -1.93; Co -1.25 -2.49 -1.93; Co 1.25 -2.49 -1.93; Co 1.25 2.49 -1.93; Co 0.00 1.27 -3.69; Co 0.00 -1.27 -3.69"}}, "clean_surface": {"work_function_eV": {"RPBE": 4.36, "r²SCAN+rVV10": 4.43}, "top_layer's_d_band_centre_from_the_Fermi_level_eV": {"RPBE": {"Co": -1.45}}, "largest_Hirshfeld_moment_of_an_atom_muB": {"RPBE": 1.9, "r²SCAN+rVV10": 1.97}}, "free_atom": {"moment_muB": {"RPBE": 1.0, "r²SCAN+rVV10": 1.0}}, "run_times": ["r²SCAN+rVV10 relaxation of a bulk metal in the DFT code (1 atoms): 13 s on 8 vCPUs (AMD EPYC).", "r²SCAN+rVV10 relaxation of a clean slab (80 atoms): 447 s on 16 vCPUs (AMD EPYC).", "RPBE relaxation of a bulk metal in the DFT code (1 atoms): 6 s on 8 vCPUs (AMD EPYC).", "RPBE relaxation of a clean slab, 2 runs (80 atoms): 51 to 376 s each on 16 vCPUs (AMD EPYC, Intel Xeon).", "search for sites and paths on the learned potential PET-OMat-S v1.0.0 (81 atoms): 176 s on 8 vCPUs (AMD EPYC).", "RPBE single points that steer the search in the DFT code, 4 runs (81 atoms): 254 to 339 s each on 16 vCPUs (AMD EPYC, Intel Xeon).", "search for sites and paths on the learned potential PET-OMat-S v1.0.0, corrected to the DFT points so far, 2 runs (81 atoms): 126 to 220 s each on 8 vCPUs (AMD EPYC).", "RPBE points that settle a minimum, and its search for lower states, in the DFT code (81 atoms): 478 s on 16 vCPUs (AMD EPYC).", "RPBE points that settle a saddle, and its search for lower states, in the DFT code (81 atoms): 314 s on 16 vCPUs (AMD EPYC).", "RPBE single point of a clean slab, with the search for lower states, in the DFT code (80 atoms): 361 s on 16 vCPUs (AMD EPYC).", "RPBE states of a free atom in the DFT code (1 atoms): 11 s on 8 vCPUs (AMD EPYC).", "RPBE single points for the adatom's vibrations in the DFT code, 2 runs (81 atoms): 463 to 647 s each on 16 vCPUs (Intel Xeon).", "r²SCAN+rVV10 single point of a clean slab, with the search for lower states, in the DFT code (80 atoms): 563 s on 16 vCPUs (Intel Xeon).", "r²SCAN+rVV10 states of a free atom in the DFT code (1 atoms): 30 s on 8 vCPUs (AMD EPYC).", "r²SCAN+rVV10 points that settle a minimum, and its search for lower states, in the DFT code (81 atoms): 748 s on 16 vCPUs (AMD EPYC).", "r²SCAN+rVV10 points that settle a saddle, and its search for lower states, in the DFT code (81 atoms): 1,227 s on 16 vCPUs (AMD EPYC)."]}